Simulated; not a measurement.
{"formula": "MgRh4Ir3", "space_group": "C2/m", "property": "optical response and colour of a metal", "method": {"name": "r²SCAN", "program": "dft", "known_error": "In our tests on 21 metals, its reflectance near 633 nm missed the measured one by 4 percentage points in the median, but by 19 to 28 in copper, TiN and AuAl₂, and in an earlier test by 38 in VN."}, "notes": ["The spectrum is that of independent particles, without local fields or spin–orbit coupling. The free electrons' damping isn't calculated, but taken as 0.1 eV. The transitions between bands are smeared by 0.1 eV, and their lifetimes, which would smooth peaks and dips, are left out.", "A reflectance is a flat surface's at normal incidence, and the colour is that of its mirror reflection in daylight. They and ε are means over polarisations. The film is free-standing and has that mean ε, and the sunlight is AM1.5G. The sphere is far smaller than the wavelength, and a value for a range is a mean over photon energy.", "The lowest plasmon is taken as the first energy at which ε₁ rises through zero with an ε₂ under 2, or under 5 if that zero is sharp."], "values": {"unscreened_plasma_energy_of_free_electrons_eV": 5.84, "least_unscreened_plasma_energy_over_polarisations_eV": 4.86, "polarisation_of_plasmon_and_onset": "in the direction in which the crystal conducts best", "lowest_plasmon_eV": null, "interband_onset_eV": null, "reflectance_percent": {"450 nm": 72, "550 nm": 77, "633 nm": 78, "650 nm": 78}, "permittivity_at_633_nm": {"ε1": -28, "ε2": 32}, "interband_ε2": {"0.5 eV": 185, "0.75 eV": 127, "1 eV": 92, "1.25 eV": 67, "1.5 eV": 49, "2 eV": 31, "3 eV": 15, "5 eV": 5.4}, "plasmonic_quality_−ε1/ε2_at_633_nm": 0.87, "colour_CIELAB": {"L*": 90, "a*": 0, "b*": 3, "C*": 3}, "sunlight_absorbed_by_an_opaque_piece_percent": 21, "daylight_through_a_10_nm_film_percent": 12, "width_of_hyperbolic_range_eV": 0.0, "absorption_of_a_small_sphere_in_water_um2_per_um3": {"400 to 700 nm": 8.5, "700 to 1350 nm": 1.8}, "mean_interband_ε2_from_800_to_2500_nm": 97}, "structure": {"cell": {"a": 9.376, "b": 5.418, "c": 4.699, "beta": 109.51}, "sites": [["Mg", "2a", 0, 0, 0], ["Rh", "4e", 0.25, 0.25, 0], ["Rh", "4i", 0.2525, 0, 0.5117], ["Ir", "2b", 0, 0.5, 0], ["Ir", "4h", 0, 0.2544, 0.5]], "relaxed_in": "r²SCAN", "starting_structure": "a calculated one from the Alexandria database"}, "ground_state": {"method": "r²SCAN", "program": "dft", "energy_above_hull_meV_per_atom": 31, "magnetic_order": "none"}, "notes_on_the_results": {"notes": ["The free electrons' plasma energy is 5.84 eV (6.5 along b, 6.1 at 6° from a and 4.9 nearly perpendicular to the ab plane). The plasmon is given for light polarised in the direction in which the crystal conducts best. That polarisation's ε₁ first rises through zero at 8.92 eV, but with an ε₂ of 2.9 that is too damped to count as a plasmon. With such a loss a zero counts only if its width is under a fifth of its energy, and this one's width is 7.31 eV. That polarisation has no plasmon up to 24 eV.", "For light polarised in the direction in which the crystal conducts best, the ε₂ of the transitions between bands is already over 1 at 0.3 eV, the lowest energy that is looked at, so no onset is given.", "At 633 nm, depending on the polarisation, the reflectance runs from 76 to 80%, a contrast of 4 points.", "The absorption of a small sphere of it in water has no strong, clear peak between 0.5 and 5 eV, but rises to 88 μm² per μm³ by 5 eV. The sphere's plasmon needs ε₁ near −3.5 and a small ε₂."]}, "run_times": {"this_property": ["r²SCAN single point with independent-particle optics (8 atoms, 512 k-points, 138 bands, k·p interpolation between the k-points): 2.4 min on 4 vCPUs (AMD EPYC)."]}}